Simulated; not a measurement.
{"formula": "GaPO2S2", "space_group": "C2", "property": "piezoelectric response", "method": {"name": "r²SCAN, from the Berry phases and stresses of strained cells, the Born charges and the vibrations at Γ, at 0 K", "program": "dft", "known_error": "In our tests of r²SCAN on three crystals like wurtzite, d₃₃ was 2 to 20% from the measured one, and a soft crystal's coefficients, or those whose electrons' and atoms' parts largely cancel, can be much further off."}, "notes": ["The coefficients are the independent ones of one domain, in Voigt's notation, with x along a and y in the plane of a and b. e is for a held strain, and d for a free crystal. Both change sign in the inverted crystal.", "The remaining notes are on the crystal's structure and ground state.", "The gap in r²SCAN is typically 20 to 30% too narrow, by our tests."], "structure": {"cell": {"a": 7.231, "b": 8.285, "c": 4.821, "beta": 128.29}, "sites": [["Ga", "2a", 0, 0, 0], ["P", "2b", 0, 0.2369, 0.5], ["O", "4c", 0.1255, 0.1356, 0.8394], ["S", "4c", 0.2332, 0.3713, 0.49]], "relaxed_in": "r²SCAN", "starting_structure": "a calculated one from the Open Quantum Materials Database"}, "values": {"largest_longitudinal_e_C_per_m2": 0.27, "largest_longitudinal_d_pC_per_N": 5.4, "largest_shear_d_pC_per_N": 13.7, "size_of_hydrostatic_d_pC_per_N": 2.0, "largest_longitudinal_g_mV_m_per_N": 86.2, "largest_thickness_coupling_k2_percent": 1.7, "largest_shear_thickness_coupling_k2_percent": 2.2, "largest_clamped_film_e31f_C_per_m2": 0.3, "largest_harvesting_figure_GPa": 1.5, "e_C_per_m2": {"e14": -0.07, "e16": -0.16, "e21": 0.15, "e22": -0.05, "e23": -0.19, "e25": -0.24, "e34": -0.09, "e36": -0.08}, "d_pC_per_N": {"d14": -2.6, "d16": -4.9, "d21": 3.7, "d22": -1.4, "d23": -4.4, "d25": -11.1, "d34": -3.6, "d36": -2.3}, "elastic_constants_GPa": {"C11": 49.8, "C12": 33.9, "C13": 7.7, "C22": 66.1, "C23": 20.6, "C33": 59.6, "C44": 26.3, "C55": 23.4, "C66": 33.1, "C15": -4.0, "C25": -0.6, "C35": -6.8, "C46": -0.6}}, "ground_state": {"method": "r²SCAN", "program": "dft", "energy_above_hull_meV_per_atom": 77, "magnetic_order": "none"}, "notes_on_the_results": {"notes": ["The longitudinal e is largest in size along (x, y, z) = (0.49, 0.60, 0.63), at −0.27 C/m². Of that, +0.20 comes from the electrons with the atoms held, and −0.47 from the atoms' shifts, to which the vibration at 294 cm⁻¹ (37% Ga, 32% O, 19% S and 12% P, by kinetic energy) gives −0.34.", "A plate's most nearly longitudinal thickness vibration has a coupling k² of up to 1.7%, with the plate's normal along (x, y, z) = (0.50, 0.50, 0.71). Along it, the static permittivity with the cell held is 6.9, and the stiffness against stretching is 60 GPa. A shear thickness vibration's k² is up to 2.2%, with the normal along (x, y, z) = (−0.18, 0.64, 0.74). Its motion is along (x, y, z) = (0.96, 0.11, 0.27), with an e of 0.18 C/m² in size and a stiffness at zero field of 26.1 GPa. The static permittivity along that normal is 6.0.", "In a film that its substrate holds in the plane, the transverse coefficient e₃₁,f, which is the charge on its faces for a stretch in the plane, is up to 0.30 C/m² in size, with the film's normal along b. With that normal, e₃₁,f is +0.30 C/m² for a stretch along (x, y, z) = (0.89, 0.00, −0.46), against −0.30 for one across that. Of the +0.30, −0.35 comes from the electrons with the atoms held, and +0.65 from the atoms' shifts, to which the vibration at 259 cm⁻¹ (43% O, 30% Ga and 19% S, by kinetic energy) gives +0.52. The harvesting figure e₃₁,f²/ε is up to 1.5 GPa, with the normal along b, where the film's relative permittivity is 6.7.", "In size, the largest longitudinal d is 5.4 pC/N, along (x, y, z) = (0.44, 0.61, 0.66). The largest voltage coefficient g of a plate with electrodes on its faces, which is d over the free crystal's permittivity, both along its normal, is 86.2 mV m/N, along (x, y, z) = (0.40, 0.61, 0.69). The largest shear coefficient of any cut is 13.7 pC/N in size, with the field along b, and the shear in the plane normal to the field. The hydrostatic coefficient, which is the polarisation that an equal pressure on all sides gives, is 2.0 pC/N in size. For a field along the polar axis, in whichever sense gives the larger result, the least of the three principal strain coefficients is −6.5 pC/N."]}, "run_times": {"this_property": ["r²SCAN DFPT Γ-point phonons, permittivity and Born charges with their ground state (6 atoms, 80 k-points, further k-points of its own for the field's response): 21 s on 16 vCPUs (Intel Xeon).", "r²SCAN single point with Berry-phase polarisation, 9 runs (6 atoms, 5×5×5 k-mesh): 8 to 28 s each on 4 vCPUs (Intel Xeon), summing to 2.0 min.", "Together these used 13 vCPU-minutes."]}}